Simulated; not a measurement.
{"fragment": "Ti(N(CH3)2)2Cl2", "formula": "TiC4H12N2Cl2", "covered_by": "Si*, 24 in the cell, or 17.6 a nm²", "face": "C54-TiSi₂(111)", "about": "Part of a network of reactions for the thermal atomic layer deposition of TiSi2 on itself. The slab was cut from the crystal at rev-vdW-DF2's lattice (a = 4.805, b = 8.267, c = 8.541 Å), and is 6.9 Å thick, with its lowest 42% of atoms held and Si outermost. In rev-vdW-DF2 it had the lowest surface energy of 26 endings of 9 low-index faces that aren't polar, each in its smallest cell, at chemical potentials midway between those of the film's equilibria with its two neighbouring solids. In rev-vdW-DF2's tests of this slab with Cl, CO and an adatom, a finer k-mesh than the energies' moved an energy of adsorption by up to 0.01 eV (1.1%), a wider cell (where the site was the same) by 0.006 eV (0.5%), and more held layers by 0.04 eV (3.5%), where the percentages are of those energies' mean size. The film is taken to be this form of the crystal, though it may grow in another, or be amorphous.", "method": "Plane-wave PAW DFT in our DFT code. rev-vdW-DF2 made the structures and vibrations, from starts that learned potentials proposed, and r²SCAN+rVV10, optB88-vdW and RPBE are single points on those structures. optB88-vdW is close kin to rev-vdW-DF2, so their agreement shows little. RPBE has no dispersion, so it binds large fragments too weakly, to the slab and to each other. A star marks what is adsorbed. Energies are electronic, with no zero-point energy unless they say so. PET-MAD ran with D3 dispersion. The slab is Ti24Si48, with its lowest 30 atoms held, in a cell of 1.36 nm² by 27.5 Å, with a dipole correction. Its k-mesh is 2×2 shifted for structures and 3×3 for energies, which are extrapolated from a Gaussian smearing of 0.2 eV. Each energy had a search for lower electronic states. rev-vdW-DF2's also tested for a magnet, and the other methods have spin only where it found one. In a bond or a structure the slab's atoms are marked (s) and the layer's (l), and z is from the slab's highest atom under the layer alone. Atoms count as bonded within 1.22 times the sum of their covalent radii plus 0.1 Å, and hollows of different stacking aren't told apart. Wavenumbers are with the slab held still, so by the reduced mass the stretch of a bond to one of its atoms is too low, by up to about half where that atom is much the lighter. The layer is held still too, so the stretch of a heavy atom's bond to one of its light atoms can be several times too low. The layer serves as the surface. Its atoms stay near their places in the lowest arrangement found in which all touch the slab, and none of the slab's moves by over about 1.8 Å. Each energy is taken against that layer alone. Whatever the equation names is added to the whole layer. Whether such a layer would form, or last at a process's temperature, isn't tested here.", "the_layer_alone_in_rev-vdW-DF2": {"copies_by_their_bonds": {"Si to 1 Si": 9, "Si to 2 Si and 1 Ti": 6, "Si to 4 Si and 2 Ti": 3, "Si to 3 Si and 2 Ti": 2, "Si to 2 Si": 1, "Si to 2 Si and 2 Ti": 1, "Si to 3 Si and 1 Ti": 1, "Si to 1 Si and 1 Ti": 1}, "contacts_of_bonding_length_between_copies": {"Si–Si": 41}, "it_rebuilds_the_face": "It moves atoms of the slab by up to about 1.1 Å."}, "known_errors": ["Against 9 binding energies of H, O and small molecules on Ru, Rh and Ir, derived from measurements, the mean absolute error was 0.33 eV (29% of the mean size) in rev-vdW-DF2, 0.49 (43%) in r²SCAN+rVV10, 0.33 (29%) in optB88-vdW and 0.29 (25%) in RPBE. In rev-vdW-DF2, all of them were too strong. RPBE's error is mostly that of NH₃ and two alkanes, which it binds too weakly or not at all. In rev-vdW-DF2, 7 differences between them of over 0.2 eV (0.61 on average) were 25% off, and 100% had the right sign. So rev-vdW-DF2 missed our pass mark (0.2 eV and 25%, with differences under 50% off and 85% right in sign). Trends between faces are barely tested. No measured case had a halogen, a precursor or a large ligand, or was on Mo or a compound.", "In all 26 whole reactions that were checked against tabulated enthalpies (of metal halides, carbonyls and RuO₄), all four methods put the way from the gaseous precursor to the film too far uphill, by a mean 1.6 to 1.9 eV a molecule (47% to 57% of the mean size). Their spread doesn't show this error, and how it's shared among the steps is unknown.", "That check is of clean faces. Among spectators only two values were checked, water's binding among O on Ru and CO's barrier to burning among O on Rh (with 0.44 of a layer, against the measured 0.5), and the mean absolute error was 0.18 eV (20% of the mean size) in rev-vdW-DF2, 0.33 (37%) in r²SCAN+rVV10, 0.18 (21%) in optB88-vdW and 0.27 (30%) in RPBE. These are too few for a pass.", "A lower arrangement may exist. A fragment that is no step's reactant has seldom had such a start.", "Of 161 random states and tops on covered faces, a search twice as long from another seed found one lower by over 0.1 eV for 29 (18%), by 1.12 eV at most, and only a higher one for 25. It found one for 1 of the 2 that had none.", "In 14 random cases with no spin in the narrower cells, VASP's r²SCAN+rVV10 gave the saddles' heights over their two ends within 0.008 eV of this program's on average (1.0% of their mean size), and 0.04 eV at worst."], "search": "The learned potential PET-MAD relaxed 112 starts, and then 96 changes to the lowest. The starts brought the free molecule down onto the layer, so a lower form may lie behind a barrier. Another learned potential relaxed the lowest again, with more starts. DFT relaxed 5 of the proposed structures.", "reaction": "Ti(N(CH3)2)2Cl2(g) → Ti(N(CH3)2)2Cl2*", "its_energy_eV": {"covered": {"rev-vdW-DF2": -0.8, "r²SCAN+rVV10": -0.82, "optB88-vdW": -0.99, "RPBE": 0.45, "range": "1.44 eV, 188% of their mean size (0.19 eV without RPBE)", "signs": "differ, but only by RPBE's"}, "clean": {"rev-vdW-DF2": -1.73, "r²SCAN+rVV10": -1.84, "optB88-vdW": -1.83, "RPBE": 0.17}}, "rise_from_the_clean_face_eV": {"rev-vdW-DF2": 0.94, "r²SCAN+rVV10": 1.02, "optB88-vdW": 0.83, "RPBE": 0.28, "range": "0.74 eV, 96% of their mean size (0.19 eV without RPBE)", "signs": "agree"}, "in_rev-vdW-DF2": {"bonded": "no bond to the slab", "bonded_on_the_clean_face": "Ti to 2 Si and 1 Ti; N to 1 Si (×2)", "bonds_to_the_slab_Å": "none, and the nearest contact is 2.85 Å", "own_bonds_Å": {"Ti1–N6": 1.87, "C2–N6": 1.46, "N6–C7": 1.45, "Ti1–N15": 1.89, "C11–N15": 1.45, "N15–C16": 1.46, "Ti1–Cl20": 2.27, "Ti1–Cl21": 2.25}, "bader_charge_e": -0.07, "bader_charges_e": {"Ti1": 1.93, "C2": 0.33, "N6": -1.1, "C7": 0.34, "C11": 0.34, "N15": -1.1, "C16": 0.32, "Cl20": -0.63, "Cl21": -0.6}, "work_function_eV": {"the_layer_alone": 4.53, "with_it": 4.6}, "wavenumbers_cm-1": "23 24 31 35 38 57 77 91 99 104 113 119 129 147 188 205 210 241 245 286 307 318 332 385 443 573 596 934 940 1037 1039 1047 1048 1093 1098 1136 1138 1234 1243 1377 1385 1401 1404 1409 1411 1419 1423 1428 1431 1443 1453 2850 2864 2876 2883 2893 2911 2921 2936 2981 2992 3012 3016", "structure_Å": "Ti1 0.00 0.00 5.62; C2 1.14 2.35 6.71; H3 1.71 3.12 6.16; H4 0.75 2.79 7.64; H5 1.83 1.54 6.98; N6 0.05 1.85 5.88; C7 -0.94 2.86 5.54; H8 -0.47 3.68 4.98; H9 -1.74 2.43 4.92; H10 -1.40 3.28 6.46; C11 2.80 0.25 4.44; H12 2.58 1.33 4.46; H13 3.12 -0.02 3.42; H14 3.65 0.04 5.12; N15 1.62 -0.52 4.81; C16 1.86 -1.96 4.76; H17 2.18 -2.27 3.75; H18 0.95 -2.52 5.02; H19 2.65 -2.25 5.48; Cl20 -1.81 -0.58 4.39; Cl21 -0.01 -1.00 7.63"}, "notes": ["Ti(N(CH3)2)2Cl2* is bound differently on the clean face (Ti to 2 Si and 1 Ti; N to 1 Si (×2)), so the two faces' values are of unlike states."], "doubts": ["Some of these results are doubtful; see the notes after them."], "notes_on_the_results": {"doubts": ["Ti(N(CH3)2)2Cl2* moves an atom of the slab or the layer by 1.09 Å, so it doesn't simply lie on the face as that was cut."]}, "run_times": ["a search for a fragment's layers with the learned potential PET-MAD (102 atoms): 2,171 s on 16 vCPUs (AMD EPYC).", "anneals by molecular dynamics, and relaxations with a learned potential, and not DFT (96 atoms): 147 s on one shared H100.", "relaxations with a learned potential, and not DFT, 2 runs (96 to 117 atoms): 1 to 27 s each on one shared H100.", "rev-vdW-DF2 relaxation of a slab in our DFT code, 10 runs (96 to 117 atoms): 87 to 934 s each on 16 vCPUs (AMD EPYC, Intel Xeon).", "rev-vdW-DF2 single point on a slab in our DFT code, with a search for lower electronic states, 6 runs (96 to 117 atoms): 17 to 818 s each on 16 vCPUs (AMD EPYC, Intel Xeon).", "a search for a fragment's poses with the learned potential PET-MAD (117 atoms): 887 s on 16 vCPUs (AMD EPYC).", "r²SCAN+rVV10 single point on a slab in our DFT code, with a search for lower electronic states, 3 runs (96 to 117 atoms): 182 to 336 s each on 16 vCPUs (AMD EPYC, Intel Xeon).", "optB88-vdW single point on a slab in our DFT code, with a search for lower electronic states, 3 runs (96 to 117 atoms): 45 to 62 s each on 16 vCPUs (AMD EPYC, Intel Xeon).", "RPBE single point on a slab in our DFT code, with a search for lower electronic states, 3 runs (96 to 117 atoms): 34 to 98 s each on 16 vCPUs (AMD EPYC, Intel Xeon).", "rev-vdW-DF2 force constants of an adsorbate by finite differences in our DFT code, 4 runs (117 atoms): 473 to 990 s each on 16 vCPUs (AMD EPYC, Intel Xeon)."]}